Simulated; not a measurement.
{"step": "CH3CH(CH3)OH* → CH3CH(CH3)O* + H*", "covered_by": "acac*, 4 in the cell, or 2.3 a nm²", "abbreviations": {"acac": "acetylacetonate, C5H7O2"}, "face": "Mo(110)", "about": "Part of a network of reactions for the thermal atomic layer deposition of Mo on itself. The slab was cut from the crystal at rev-vdW-DF2's lattice (a = 3.149 Å), and is 6.7 Å thick, with its lowest 50% of atoms held. In rev-vdW-DF2's tests of this slab with Cl, CO and an adatom, a finer k-mesh than the energies' moved an energy of adsorption by up to 0.03 eV (1.5%), a wider cell (where the site was the same) by 0.02 eV (0.8%), and more held layers by 0.02 eV (0.9%), where the percentages are of those energies' mean size. ", "method": "Plane-wave PAW DFT in our DFT code. rev-vdW-DF2 made the structures and vibrations, from starts that learned potentials proposed, and r²SCAN+rVV10, optB88-vdW and RPBE are single points on those structures. optB88-vdW is close kin to rev-vdW-DF2, so their agreement shows little. RPBE has no dispersion, so it binds large fragments too weakly, to the slab and to each other. A star marks what is adsorbed. Energies are electronic, with no zero-point energy unless they say so. PET-MAD ran with D3 dispersion. The slab is Mo100, with its lowest 50 atoms held, in a cell of 1.75 nm² by 25 Å, with a dipole correction. Its k-mesh is 2×2 shifted for structures and 3×3 for energies, which are extrapolated from a Gaussian smearing of 0.2 eV. Each energy had a search for lower electronic states. rev-vdW-DF2's also tested for a magnet, and the other methods have spin only where it found one. In a bond or a structure the slab's atoms are marked (s) and the layer's (l), and z is from the slab's highest atom under the layer alone. Atoms count as bonded within 1.22 times the sum of their covalent radii plus 0.1 Å, and hollows of different stacking aren't told apart. Wavenumbers are with the slab held still, so by the reduced mass the stretch of a bond to one of its atoms is too low, by up to about half where that atom is much the lighter. The layer is held still too, so the stretch of a heavy atom's bond to one of its light atoms can be several times too low. The layer's copies are spectators, and whatever the equation names is added to them. Every structure has that same count, which stay whole on the slab but are arranged anew, and its energy is taken against the layer alone, as its own search arranged it, which needn't be the lowest way. What is added can squeeze the spectators into the rest of a small cell, which can cost more than on a wide face at this coverage. Only a metal atom that is added, bare or in a complex, may bond to spectators, and not if one of its ligands is their like. Any other bond to one counts as another species, and so as another step. Whether such a layer would form, or last at a process's temperature, isn't tested here. Each reactant and product is at its lowest found, in a cell of its own with the whole layer.", "the_layer_alone_in_rev-vdW-DF2": {"copies_by_their_bonds": {"C to 1 Mo (×2); C to 2 Mo; O to 2 Mo (×2)": 3, "C to 2 Mo (×3); O to 2 Mo; O to 3 Mo": 1}}, "search": "The learned potential PET-MAD began 18 scans and 40 guesses with the bonds half made, tried tops in 64 further arrangements of the spectators, and refined the lowest. DFT tried 3 of its lowest paths, and a lower one may exist. Moves between sites, of the spectators too, are taken to be faster than the step.", "known_errors": ["Against 15 barriers of small molecules on Ru, Rh, Ir and NiAl, derived from measurements (three are those of functionals that match molecular beams, one of them RPBE), the mean absolute error was 0.41 eV (46% of the mean size) in rev-vdW-DF2, 0.50 (55%) in r²SCAN+rVV10, 0.35 (39%) in optB88-vdW and 0.16 (18%) in RPBE. On average rev-vdW-DF2 put the 7 from the gas 0.56 eV (77%) too low, the 5 splittings on the surface 0.29 eV (31%) too low and the 3 recombinations 0.28 eV (22%) too high. In rev-vdW-DF2, 29 differences between them of over 0.2 eV (0.87 on average) were 58% off, and 86% had the right sign. So rev-vdW-DF2 missed our pass mark (0.2 eV and 25%, with differences under 50% off and 85% right in sign). RPBE met it. Trends between faces are barely tested. No measured case had a halogen, a precursor or a large ligand, or was on Mo or a silicide.", "That check is of clean faces. Among spectators only two values were checked, water's binding among O on Ru and CO's barrier to burning among O on Rh (with 0.44 of a layer, against the measured 0.5), and the mean absolute error was 0.18 eV (20% of the mean size) in rev-vdW-DF2, 0.33 (37%) in r²SCAN+rVV10, 0.18 (21%) in optB88-vdW and 0.27 (30%) in RPBE. These are too few for a pass.", "A lower arrangement may exist. A fragment that is no step's reactant has seldom had such a start.", "Of 161 random states and tops on covered faces, a search twice as long from another seed found one lower by over 0.1 eV for 29 (18%), by 1.12 eV at most, and only a higher one for 25. It found one for 1 of the 2 that had none.", "In 14 random cases with no spin in the narrower cells, VASP's r²SCAN+rVV10 gave the saddles' heights over their two ends within 0.008 eV of this program's on average (1.0% of their mean size), and 0.04 eV at worst."], "outcome": "The top is a saddle that was converged on DFT's forces, with a negative curvature along its mode. DFT relaxations from its two sides gave the structures before and after it. Those could stop at 0.05 eV/Å, so either may be a shelf and no true minimum.", "top_above_the_reactants_eV": {"covered": {"rev-vdW-DF2": 0.2, "r²SCAN+rVV10": 0.27}, "clean": {"rev-vdW-DF2": 0.28, "r²SCAN+rVV10": 0.29, "optB88-vdW": 0.3, "RPBE": 0.37}}, "top_above_the_free_molecule_eV": {"covered": {"rev-vdW-DF2": -0.42, "r²SCAN+rVV10": -0.57, "optB88-vdW": -0.47, "RPBE": 0.94, "range": "1.51 eV, 252% of their mean size (0.15 eV without RPBE)", "signs": "differ, but only by RPBE's"}, "clean": {"rev-vdW-DF2": -0.75, "r²SCAN+rVV10": -0.9, "optB88-vdW": -0.78, "RPBE": 0.24}}, "rise_of_the_top_from_the_clean_face_eV": {"rev-vdW-DF2": 0.33, "r²SCAN+rVV10": 0.33, "optB88-vdW": 0.31, "RPBE": 0.71, "range": "0.40 eV, 95% of their mean size (0.02 eV without RPBE)", "signs": "agree"}, "rates": {"about": "By transition-state theory, at kT/h over the highest in free energy of the top and the two sides, with no tunnelling, diffusion or count of equivalent paths. Where two fragments meet, a constant is per site, and is to be multiplied by both coverages. The adsorbate's atoms vibrate harmonically on a rigid slab, with imaginary modes and those under 50 cm⁻¹ raised to that, which understates the entropy of what is loosely bound. They leave out the layer's own vibrations and the entropy of its arrangements. The products apart have no energy here, so no rise to them is counted.", "°C": [200, 300, 400], "forward": {"rev-vdW-DF2_zero_point_change_to_the_top_eV": -0.19, "rev-vdW-DF2_prefactor_over_the_top_at_300_°C_per_s": "8.2e+12", "log10_rate_constant_per_s": {"rev-vdW-DF2": [12.7, 12.8, 12.8], "r²SCAN+rVV10": [11.9, 12.1, 12.3], "optB88-vdW": [12.9, 12.9, 13.0], "RPBE": [13.0, 13.1, 13.1], "range": [1.1, 1.0, 0.8], "range_without_RPBE": [1.0, 0.8, 0.7]}}, "from_the_gas": {"about": "Of an ideal gas that is trapped at every collision, and then either leaves or takes this step, on 15 sites a nm². It assumes a free way to where the path begins, which may be a ready hole in the layer, so the real chance may be orders of magnitude lower.", "collisions_per_site_and_s_at_10_Pa": [10000.0, 9500.0, 8700.0], "log10_chance_per_collision_if_the_way_in_is_free": {"rev-vdW-DF2": [0.0, -0.2, -0.5], "r²SCAN+rVV10": [0.0, 0.0, -0.1], "optB88-vdW": [0.0, -0.1, -0.3], "RPBE": [-14.0, -12.2, -10.9], "range": [14.0, 12.2, 10.8], "range_without_RPBE": [0.0, 0.2, 0.4]}}}, "in_rev-vdW-DF2": {"apart": {"CH3CH(CH3)OH*": "O to 2 Mo", "H*": "H to 3 Mo"}, "along_the_path": {"before": {"eV_against_the_top_on_the_structures_mesh": -0.26, "parting_O11–H12_Å": 0.98, "bonded": "O to 2 Mo"}, "top": {"eV_against_the_top_on_the_structures_mesh": 0.0, "parting_O11–H12_Å": 1.21, "bonded": "O to 2 Mo; H to 1 Mo"}, "after": {"eV_against_the_top_on_the_structures_mesh": -1.65, "parting_O11–H12_Å": 2.67, "bonded": "O to 3 Mo; H to 3 Mo"}}, "at_the_top": {"bonds_to_the_slab_Å": {"O11–Mo(s)": [2.29, 2.34], "H12–Mo(s)": [2.11]}, "own_bonds_Å": {"C1–C5": 1.51, "C5–C7": 1.52, "C5–O11": 1.49, "O11–H12": 1.21}, "bader_charge_e": -0.33, "bader_charges_e": {"C1": 0.01, "C5": 0.4, "C7": 0.03, "O11": -1.07}, "work_function_eV": {"the_layer_alone": 3.74, "with_it": 3.49}, "wavenumbers_cm-1": "1228i 71 98 116 138 178 190 206 267 388 422 487 675 746 878 890 915 1065 1128 1143 1267 1324 1347 1355 1364 1421 1427 1436 1451 2936 2943 2956 3002 3015 3034 3044", "to_the_nearest_spectators_Å": ["H9–H(l) 1.93", "H2–H(l) 2.02", "H3–O(l) 2.19"], "structure_Å": "C1 0.00 0.00 3.43; H2 0.49 -0.94 3.75; H3 0.60 0.45 2.63; H4 0.01 0.69 4.29; C5 -1.43 -0.22 3.00; H6 -1.87 0.74 2.70; C7 -2.29 -0.86 4.08; H8 -1.94 -1.86 4.34; H9 -3.34 -0.93 3.76; H10 -2.26 -0.23 4.99; O11 -1.51 -1.05 1.77; H12 -0.78 -1.98 1.51; Mo(s) -2.87 -0.72 -0.04; Mo(s) -0.16 -0.81 -0.14; H(l) -4.32 -2.16 2.65; H(l) 0.05 -2.91 3.80; O(l) 2.46 0.75 1.52"}}, "notes": ["Some of the clean face's values are from a cell of another width.", "In RPBE the reactant lies above the free molecule at this structure, so barriers and rates from that state mean little there."], "doubts": ["The barrier to getting through the layer from the gas has no estimate here, and may be what limits this step."], "run_times": ["a search for a fragment's layers with the learned potential PET-MAD (212 atoms): 4,289 s on 16 vCPUs (AMD EPYC).", "anneals by molecular dynamics, and relaxations with a learned potential, and not DFT (156 atoms): 136 s on one shared H100.", "relaxations with a learned potential, and not DFT (156 atoms): 3 s on one shared H100.", "rev-vdW-DF2 relaxation of a slab in our DFT code, 4 runs (156 atoms): 498 to 811 s each on 16 vCPUs (AMD EPYC).", "a run of our DFT code that needed more memory, 3 runs (156 to 168 atoms): 304 to 345 s each on 16 vCPUs (AMD EPYC).", "rev-vdW-DF2 single point on a slab in our DFT code, with a search for lower electronic states, 3 runs (156 to 168 atoms): 302 to 485 s each on 32 vCPUs (AMD EPYC).", "a search for a fragment's poses with the learned potential PET-MAD (112 atoms): 596 s on 16 vCPUs (AMD EPYC).", "a search for a step's saddles with the learned potential PET-MAD, 2 runs (112 to 168 atoms): 1,930 to 2,062 s each on 16 vCPUs (Intel Xeon).", "a search for a fragment's poses among spectators with the learned potential PET-MAD (168 atoms): 1,499 s on 16 vCPUs (AMD EPYC).", "rev-vdW-DF2 search for a saddle and its ends in our DFT code, with the learned potential PET-MAD choosing the steps (168 atoms): 4,044 s on 16 vCPUs (AMD EPYC).", "r²SCAN+rVV10 single point on a slab in our DFT code, with a search for lower electronic states, 2 runs (156 to 168 atoms): 420 to 428 s each on 16 vCPUs (AMD EPYC).", "optB88-vdW single point on a slab in our DFT code, with a search for lower electronic states, 2 runs (156 to 168 atoms): 179 to 206 s each on 16 vCPUs (AMD EPYC, Intel Xeon).", "RPBE single point on a slab in our DFT code, with a search for lower electronic states, 2 runs (156 to 168 atoms): 115 to 149 s each on 16 vCPUs (AMD EPYC).", "rev-vdW-DF2 single point on a slab in our DFT code, with a search for lower electronic states (156 atoms): 78 s on 16 vCPUs (AMD EPYC).", "rev-vdW-DF2 force constants of an adsorbate by finite differences in our DFT code, 2 runs (168 atoms): 1,603 to 1,724 s each on 16 vCPUs (AMD EPYC)."]}